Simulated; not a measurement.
{"formula": "Ag2HgGeSe3S", "space_group": "Cm", "property": "Seebeck coefficient against doping and temperature", "of": {"carriers": "electrons"}, "method": {"name": "Boltzmann equation at a constant relaxation time, on HSE06's bands with spin–orbit coupling, as our own script fitted them to its levels and r²SCAN's", "program": "The DFT code and BoltzTraP2 26.3.1", "known_error": "In our tests on 16 doped crystals with gaps under 1 eV in r²SCAN, it missed 66 measured coefficients by 20 μV/K in the median, and nine in ten by under 70."}, "notes": ["BoltzTraP2 interpolated the bands from 341 k-points that symmetry leaves distinct, and misses further points near the edges by about 1 meV.", "Each mass is that of one parabolic band with as many electrons and the same conductivity or Seebeck coefficient. Those are of the electrons alone, and count the undoped crystal's own among them.", "The values without an axis are for grains of all orientations side by side. In so low a symmetry the axes are the conductivity's principal ones, which are found anew at each doping and temperature.", "While one sign of carrier conducts, the coefficient depends on how the relaxation time changes with energy, and not on its length. The second set of values has scattering in proportion to the density of states, which in doped crystals missed measurements by more, nearly always falling short, and sometimes had the wrong sign.", "Doping only moves the Fermi level in the static crystal's bands, which is crude at 10²¹ per cm³. Phonon drag and polarons are left out, and whether the crystal can be so doped or so heated isn't calculated.", "The remaining notes are on the crystal's structure and ground state.", "r²SCAN+rVV10 puts Cu's and Ag's filled d levels too high, so such a compound's gap is typically 0.6 to 1.1 eV too narrow, and can close."], "caution": "Some of these results are doubtful; see the notes after them.", "structure": {"cell": {"a": 8.222, "b": 8.218, "c": 7.162, "beta": 124.41}, "sites": [["Ag", "4b", 0, 0.2248, 0], ["Hg", "2a", 0.5645, 0, 0.491], ["Ge", "2a", 1.0341, 0, 0.4804], ["Se", "2a", 0.6822, 0, 0.2178], ["Se", "4b", 0.1244, 0.2282, 0.7251], ["S", "2a", 0.1595, 0, 0.2761]], "relaxed_in": "r²SCAN+rVV10", "starting_structure": "a calculated one from the Open Quantum Materials Database"}, "values": {"net_doping_per_cm3": [1e+18, 1e+19, 1e+20, 1e+21], "seebeck_coefficient_microvolt_per_K": {"300 K": [-234, -83, -25, null], "600 K": [-326, -150, -51, null], "900 K": [-376, -201, -81, null]}, "seebeck_coefficient_with_scattering_by_density_of_states_microvolt_per_K": {"300 K": [-183, -44, -4, null], "600 K": [-266, -94, -8, null], "900 K": [-315, -135, -15, null]}, "seebeck_coefficient_by_axis_microvolt_per_K": {"best conducting": {"300 K": [-234, -83, -25, null], "600 K": [-326, -150, -52, null], "900 K": [-375, -202, -83, null]}, "second": {"300 K": [-233, -81, -25, null], "600 K": [-324, -147, -52, null], "900 K": [-373, -198, -84, null]}, "third": {"300 K": [-234, -84, -23, null], "600 K": [-328, -152, -48, null], "900 K": [-380, -204, -76, null]}}, "conductivity_over_relaxation_time_1e18_per_ohm_m_s": {"300 K": [0.2, 1.8, 12, null], "600 K": [0.18, 1.7, 12, null], "900 K": [0.17, 1.6, 11, null]}, "conductivity_over_relaxation_time_by_axis_1e18_per_ohm_m_s": {"best conducting": {"300 K": [0.25, 2.2, 15, null], "600 K": [0.23, 2.1, 14, null], "900 K": [0.21, 1.9, 14, null]}, "second": {"300 K": [0.2, 1.7, 11, null], "600 K": [0.18, 1.6, 11, null], "900 K": [0.16, 1.5, 11, null]}, "third": {"300 K": [0.16, 1.5, 9.7, null], "600 K": [0.15, 1.4, 9.4, null], "900 K": [0.14, 1.3, 9.1, null]}}, "undoped_seebeck_coefficient_microvolt_per_K": {"600 K": -473, "900 K": -325}, "undoped_seebeck_coefficient_with_scattering_by_density_of_states_microvolt_per_K": {"600 K": -694, "900 K": -455}, "undoped_seebeck_coefficient_by_axis_microvolt_per_K": {"best conducting": {"600 K": -398, "900 K": -300}, "second": {"600 K": -492, "900 K": -330}, "third": {"600 K": -579, "900 K": -361}}, "undoped_conductivity_over_relaxation_time_1e18_per_ohm_m_s": {"600 K": 0.0012, "900 K": 0.036}, "undoped_conductivity_over_relaxation_time_by_axis_1e18_per_ohm_m_s": {"best conducting": {"600 K": 0.0016, "900 K": 0.046}, "second": {"600 K": 0.0011, "900 K": 0.034}, "third": {"600 K": 0.00092, "900 K": 0.028}}, "undoped_carriers_of_each_sign_per_cm3": {"600 K": 5500000000000000.0, "900 K": 1.8e+17}, "fermi_level_above_the_conduction_band_bottom_eV": {"300 K": [0.0, 0.12, 0.43, null], "600 K": [-0.06, 0.09, 0.42, null], "900 K": [-0.15, 0.05, 0.4, null]}, "conductivity_mass_in_electron_masses": {"300 K": [0.14, 0.16, 0.24, null], "600 K": [0.15, 0.17, 0.24, null], "900 K": [0.17, 0.18, 0.25, null]}, "seebeck_mass_in_electron_masses": {"300 K": [0.13, 0.13, 0.18, null], "600 K": [0.13, 0.14, 0.18, null], "900 K": [0.14, 0.15, 0.2, null]}, "highest_power_factor_over_relaxation_time_1e10_W_per_m_K2_s": {"300 K": 1.4, "600 K": 3.8, "900 K": 8.4}, "doping_at_that_power_factor_per_cm3": {"300 K": 4e+18, "600 K": 1e+19, "900 K": 1e+20}, "seebeck_coefficient_at_that_power_factor_microvolt_per_K": {"300 K": -140, "600 K": -131, "900 K": -75}, "with_a_coefficient_of_at_least_100_microvolt_per_K": {"highest_power_factor_over_relaxation_time_1e10_W_per_m_K2_s": {"900 K": 7.2}, "doping_at_that_power_factor_per_cm3": {"900 K": 4e+19}, "seebeck_coefficient_at_that_power_factor_microvolt_per_K": {"900 K": -120}}, "gap_of_these_bands_eV": 0.82}, "ground_state": {"method": "r²SCAN+rVV10", "program": "dft", "energy_above_hull_meV_per_atom": 24, "magnetic_order": "none"}, "notes_on_the_results": {"notes": ["The bands are r²SCAN's, corrected by a fit to HSE06's own levels at 39 k-points. Near the edges the fit misses a point that is left out of it by about 6 meV, on average.", "The bands have a gap of 0.82 eV, against a gap of 0.31 eV in r²SCAN with spin–orbit coupling. HSE06 was made self-consistent on a thin k-mesh, which can widen a narrow gap by about 0.05 eV.", "Within 0.3 eV of their bottom, the conduction bands have minima at Γ (one valley).", "The undoped crystal's own electrons and holes change the coefficient by 10 μV/K or more up to 10¹⁸ per cm³ at 900 K, and the second set's often at heavier doping and lower temperature too. Those values hang on the gap, and on giving electrons and holes the same relaxation time.", "The undoped values hang on the gap, and the coefficient above all on the assumption that electrons and holes have the same relaxation time. At 600 K they hold only for a perfect crystal, since a real one's defects can outnumber so few carriers. At 300 K the gap is too wide for the sums to give them.", "A null Seebeck coefficient at one doping is where the Fermi level would lie over 0.5 eV beyond the gap, which wasn't calculated.", "The highest power factor is sought among the dopings of 10¹⁷ to 10²¹ per cm³ that give the coefficient the carriers' own sign, and leave the Fermi level within 0.5 eV of the gap. At 900 K it is still rising at one of those limits. At 900 K its coefficient is under 100 μV/K in size, so the carriers' own conduction of heat would leave a poor thermoelectric.", "The remaining notes are on the crystal's structure and ground state.", "The crystal's relaxation moved far from the starting structure."]}, "run_times": {"this_property": ["r²SCAN single point, 2 runs (8 atoms): 11 s (60 k-points) and 22 s (200 k-points) on 4 vCPUs (AMD EPYC).", "r²SCAN single point with band energies (8 atoms, 128 k-points, bands at 172 k-points): 17 s on 16 vCPUs (AMD EPYC).", "r²SCAN single point with band energies (8 atoms, 128 k-points, bands at 5 k-points): 13 s on 4 vCPUs (AMD EPYC).", "r²SCAN+SOC single point with band energies, 7 runs (8 atoms, 100 k-points): from 23 s (bands at 33 k-points) to 58 s (bands at 95 k-points) on 16 vCPUs (AMD EPYC), summing to 4.0 min.", "Gaussian-process model of a hybrid's correction to the bands, 3 runs: 2 s each on 4 vCPUs (AMD EPYC), summing to 6 s.", "HSE06+SOC single point with band energies, 2 runs (8 atoms, 16 k-points, light settings): 2.6 min (bands at 13 k-points) and 4.3 min (bands at 18 k-points) on 16 vCPUs (AMD EPYC).", "BoltzTraP2, band interpolation and Boltzmann transport (8 atoms, 10 bands, 341 irreducible k-points): 18 s on 4 vCPUs (AMD EPYC).", "BoltzTraP2, band interpolation and search for valleys (8 atoms, 10 bands, 341 irreducible k-points): 15 s on 4 vCPUs (AMD EPYC).", "Together these used 3.1 vCPU-hours."]}}